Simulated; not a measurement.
{"formula": "PtTi2Te6", "space_group": "P-31m", "property": "relaxed structure and formation energy", "method": {"name": "r²SCAN+rVV10", "program": "our DFT code", "known_error": "On layered crystals in our tests, it missed measured formation enthalpies by 0.08 eV per atom and volumes by 1.9% on average. Its competing phases and elements may have used any of our builds. Put on one zero, their energies agreed within 0.13 meV per atom in nine of ten, but about one magnetic run in fifty ended in another state."}, "notes": ["The values with spin–orbit coupling rest on a further run, with no atom moved. All the others leave it out. In our tests on six compounds, our DFT code and VASP differed by 0.01 eV per atom on average in the coupling's effect on the formation energy.", "The hull is built from a list of measured and predicted phases of these elements, in the same method. Most of those were relaxed by a learned potential and then loosely by DFT, which in a few left the potential's cell as it was.", "In our tests the cohesive energies of 22 transition metals missed by 0.4 eV per atom on average, and a compound carries its elements' errors in proportion.", "The states at the Fermi level are averaged over about 0.1 eV.", "The formation energy is relative to fcc Pt, ω-Ti (lower in r²SCAN+rVV10 than its usual form) and trigonal Te.", "Our list of phases has no other structure of this formula, so none was compared."], "structure": {"cell": {"a": 6.568, "c": 6.782}, "sites": [["Pt", "1a", 0, 0, 0], ["Ti", "2c", "1/3", "2/3", 0], ["Te", "6k", 0.3281, 0, 0.2452]], "relaxed_in": "r²SCAN+rVV10", "before_relaxation": {"source": "a calculated one from the Alexandria database", "space_group": "P-31m", "cell": {"a": 6.542, "c": 7.319}, "sites": [["Pt", "1a", 0, 0, 0], ["Ti", "2c", "1/3", "2/3", 0], ["Te", "6k", 0.3285, 0, 0.2324]]}}, "values": {"formation_energy_eV_per_atom": -0.618, "energy_above_hull_meV_per_atom": 78, "cohesive_energy_eV_per_atom": 4.06, "band_gap_eV": 0.0, "states_at_fermi_level_per_eV_per_atom": 0.41, "unenhanced_sommerfeld_coefficient_mJ_per_K2_per_mol_of_atoms": 0.97, "density_g_per_cm3": 6.92, "volume_Å3_per_atom": 28.15, "magnetic_order": "none", "formation_energy_with_spin_orbit_eV_per_atom": -0.607, "band_gap_with_spin_orbit_eV": 0.0, "states_at_fermi_level_with_spin_orbit_per_eV_per_atom": 0.39, "dimensions_of_bonding": 2, "is_polar": false, "nearest_neighbours_Å": {"Pt–Te": 2.72, "Ti–Te": 2.76}, "neighbours": {"Pt": "6 Te at 2.72 Å [PtTe₆ octahedron, angles 87 to 93°]", "Ti": "6 Te at 2.76 Å [TiTe₆ octahedron]", "Te": "1 Pt at 2.72 Å and 2 Ti at 2.76 Å"}, "shortest_distances_of_other_pairs_Å": {"Pt–Ti": 3.79, "Ti–Ti": 3.79}, "lowest_mixture_of_other_formulas": [{"formula": "TiTe2", "space_group": "P-3m1", "share_of_atoms": 0.667, "formation_energy_eV_per_atom": -0.83, "structure_is_from": "the Materials Project"}, {"formula": "PtTe2", "space_group": "P-3m1", "share_of_atoms": 0.333, "formation_energy_eV_per_atom": -0.427, "structure_is_from": "the Materials Project"}], "energy_above_that_mixture_meV_per_atom": 78}, "notes_on_the_results": {"notes": ["DFT reaches this structure both by itself and after a learned potential has taken the relaxation's first steps. No distortion of lower symmetry was looked for, except any that an order of spins or orbitals brings, so the crystal may be unstable against one.", "Through its 6 Te, Pt shares edges with 6 Ti. Through its 6 Te, Ti shares edges with 3 Pt and 3 Ti.", "The strongest bonds, judged by their lengths, form layers, and the shortest contact between those is Te–Te at 4.07 Å.", "Weak moments appear on a coarse mesh of k-points, but not on the finest."]}, "run_times": {"relaxation_and_ground_state": ["The learned potential PET-MAD, first guess at the structure, which DFT may not use (9 atoms): 18 s on 4 vCPUs (AMD EPYC).", "Our DFT code, r²SCAN+rVV10 single point, 6 runs (9 atoms): from 7 s (150 k-points, light settings) to 32 s (150 k-points, spin-polarised, light settings) on 4 vCPUs, summing to 1.7 min.", "Our DFT code, r²SCAN+rVV10 single point, 6 runs (spin-polarised, light settings): from 8 s (9 atoms, 192 k-points) to 50 s (18 atoms, 96 k-points) on 16 vCPUs (AMD EPYC), summing to 2.0 min.", "Our DFT code, r²SCAN+rVV10 relaxation, 7 runs (9 atoms): from 6 s (4×4×4 k-mesh, spin-polarised, 2 steps) to 27 s (8×8×8 k-mesh, spin-polarised, 4 steps) on 16 vCPUs, summing to 2.1 min.", "Our DFT code, r²SCAN+rVV10 single point with band energies (9 atoms, 6×6×6 k-mesh, bands at 116 k-points): 10 s on 16 vCPUs (Intel Xeon).", "Our DFT code, r²SCAN+rVV10 single point with density of states (9 atoms, 81 k-points, 648-point k-mesh for the density of states): 9 s on 16 vCPUs (AMD EPYC).", "Our DFT code, r²SCAN+rVV10+SOC single point with density of states (9 atoms, 81 k-points, 648-point k-mesh for the density of states): 31 s on 16 vCPUs (AMD EPYC).", "Together these used 88 vCPU-minutes."]}}